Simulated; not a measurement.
{"formula": "Ge4TeSe3", "space_group": "R3m", "property": "infrared spectrum", "method": {"name": "r²SCAN+rVV10, from the harmonic vibrations at Γ and the Born charges, with the response to a field in r²SCAN", "program": "dft", "known_error": "In our tests of r²SCAN on 200 measured infrared and Raman lines of 41 crystals, half of the frequencies were within 1.6% and nine in ten within 7%, soft ones worst, but no intensity was compared with a measurement."}, "notes": ["By symmetry, the optical modes are 5A1 + 7E, seen in both Raman and infrared spectra; and 2A2, seen in neither.", "Only a few kinds of bond are examined in naming a mode's motion, so it may also stretch others.", "The lines are at their harmonic, transverse frequencies. Stability away from Γ wasn't calculated. Intensities are areas, averaged over directions and for a mole of the formula as it's written. A relative one has the largest as 100, and is null where symmetry forbids the line. Brackets give the direction of the field that is absorbed. Only the main shares of the kinetic energy are given.", "The remaining notes are on the crystal's structure and ground state.", "The ground state's two gaps alone don't show whether spin–orbit coupling has inverted the bands.", "With spin–orbit coupling a gap in r²SCAN+rVV10 is usually too narrow, unless the bands are inverted, so it needn't be nearer the real one than the gap without."], "caution": "Some of these results are doubtful; see the notes after them.", "structure": {"cell": {"a": 7.955, "c": 10.702}, "sites": [["Ge", "3a", 0, 0, 0], ["Ge", "9b", 0.1599, 0.8401, 0.3338], ["Te", "3a", 0, 0, 0.5296], ["Se", "9b", 0.1672, 0.8328, 0.8763]], "relaxed_in": "r²SCAN+rVV10", "starting_structure": "an ordered model of a disordered alloy, made by putting other elements into a structure from the Materials Project or the Crystallography Open Database and relaxing it with the learned potential PET-OMat"}, "values": {"infrared_active_lines": 12, "strongest_line_cm-1": null}, "ground_state": {"method": "r²SCAN+rVV10", "program": "dft", "energy_above_hull_meV_per_atom": 65, "magnetic_order": "none"}, "notes_on_the_results": {"notes": ["In r²SCAN+rVV10 the least direct gap is only 0.23 eV, under our limit of 0.3 eV, below which the response to a field may not be converged. So the spectrum's numbers are only as calculated, and none but the number of lines counts as a value.", "The Born charges, as means over directions and each element's atoms, are 4.01 for Ge, −5.37 for Te and −3.56 for Se. A line's dipole needn't follow from the mean Born charges, since their principal values run from 2.12 to 6.33 for Ge and from −4.61 to −2.25 for Se.", "The highest longitudinal wave lies at 200 cm⁻¹.", "Spin–orbit coupling may invert the bands, and these values, which leave it out, could then be far off.", "The remaining notes are on the crystal's structure and ground state.", "In r²SCAN+rVV10, a gap as narrow as this crystal's is often half the real one, or less."]}, "run_times": {"this_property": ["r²SCAN+rVV10 finite-difference Γ-point phonons with their ground state (8 atoms, 200 k-points): 72 s on 16 vCPUs (AMD EPYC).", "r²SCAN DFPT permittivity and Born charges with their ground state (8 atoms, 200 k-points, 864-point k-mesh for the density and further k-points of its own for the field's response): 63 s on 16 vCPUs (AMD EPYC).", "Together these used 36 vCPU-minutes."]}}